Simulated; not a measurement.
{"material": "amorphous Zn₆₇Ga₃₃ oxide", "family": "amorphous oxide semiconductors", "design": {"base": "Zn", "second": "Ga", "second_percent": 33, "third": null, "third_percent": 0, "fourth": null, "fourth_percent": 0}, "nominal_atomic_percent": {"Ga": 15.24, "O": 53.81, "Zn": 30.95}, "method": "One cell of this glass, which learned potentials quenched from the melt and DFT then relaxed. One cell's values scatter about the glass's. Springs kept the hot anions from pairing. So fast a quench leaves more disorder than a real glass has, and the composition may really crystallise or unmix. VASP then calculated the cells in r²SCAN+rVV10 at one k-point, without spin. A cell counts as relaxed if no force is over 0.15 eV/Å. A learned potential proposes how the ions follow a strain or a field, and directions in which it slides are pinned. That can leave one cell's modulus a fifth too high. The moduli are Voigt's averages, an upper bound. Neighbours are counted within 1.32 times the cation's usual distance to its three nearest anions, and their means are over the cations. The mean bond length averages each kind of bond's median. The formation energy is from the elements' crystals and molecules, whose runs had their own cutoff and k-meshes, with no correction. The electrons' responses are plain r²SCAN's. ε∞ is from our DFT code, by perturbation theory on a 3×3×3 mesh, with the cells as VASP had relaxed them. The ions' part of κ is VASP's, with Born charges from a finite field at one k-point. The spectrum is VASP's, of independent electrons on a 3×3×3 mesh, with the empty bands raised by HSE06's shift. Tauc's line is fitted where α is 30,000 to 200,000 per cm, and no gap is given where it ends well below the cells' lowest transitions. The index is at 633 nm, from our DFT code's ε∞, with that spectrum's dispersion.", "check_against_measurements": {"summary": "Against measurements on dense films and bulk glasses of oxides and oxynitrides, this method's mean error, and its root-mean-square error in a change, were: density 1% low and 5% (45 cases); Young's modulus 18% low and 21% (29 cases); index 1% high and 3% (34 cases); dielectric constant κ 3% low and 37% (76 cases); Tauc gap 13% low and 23% (31 cases, and 1 with no value). Over amorphous materials of all sorts, they were 1% high and 2% for 50 bond lengths, and 1% high and 13% for 53 coordination numbers. No formation energy or thermal conductivity was compared. Those cases had ε∞ from VASP's finite field at one k-point, so the index and κ with our DFT code's ε∞ haven't been compared with measurements.", "properties": {"density": {"bar": "met", "least_change_taken_as_resolved": "12%"}, "Young's modulus": {"bar": "missed, with an error in a change of 21% (23% among films), against a bar of 11% and 64% for predicting no change", "least_change_taken_as_resolved": "26%"}, "refractive index": {"bar": "missed, with an error in a change of 4.1% among films, against a bar of 3.5% and 19% for predicting no change", "least_change_taken_as_resolved": "7%"}, "dielectric constant κ": {"bar": "missed, with an error in a change of 37% (45% among films), against a bar of 15% and 90% for predicting no change", "least_change_taken_as_resolved": "57%"}, "mean bond length": {"bar": "missed, with an error in a change of 2.7% among films, against a bar of 2% and 22% for predicting no change", "least_change_taken_as_resolved": "4%"}, "mean coordination number": {"bar": "missed, with an error in a change of 13% (15% among films), against a bar of 10% and 69% for predicting no change", "least_change_taken_as_resolved": "17%"}}}, "atoms_in_the_cell": {"Ga": 16, "O": 56, "Zn": 32}, "density_g_per_cm3": 5.548, "youngs_modulus_gpa": 105.198, "mean_coordination": 4.312, "mean_bond_length_angstrom": 1.95, "formation_energy_ev_per_atom": -1.734, "static_dielectric_constant": 12.769, "refractive_index": 2.049, "bulk_modulus_gpa": 103.57, "shear_modulus_gpa": 39.527, "electronic_dielectric_constant": 4.009, "hse06_gap_between_levels_at_gamma_ev": 2.707, "failures": [], "structure_from_the_learned_potential": {"cubic_cell_side_angstrom": 10.738, "positions_angstrom": {"Ga": [[6.665, 5.201, 0.246], [3.054, 4.557, 9.197], [1.901, 4.987, 2.92], [8.129, 9.281, 10.672], [8.33, 5.36, 6.365], [2.242, 7.395, 5.448], [7.301, 2.157, 6.533], [2.665, 8.197, 2.566], [5.801, 5.416, 7.948], [1.498, 6.665, 0.383], [9.248, 3.33, 8.69], [0.55, 9.233, 10.13], [7.724, 1.53, 3.562], [4.435, 8.32, 7.13], [5.894, 10.49, 8.588], [1.56, 10.079, 7.255]], "O": [[1.725, 0.046, 10.356], [5.975, 5.082, 3.491], [8.186, 5.059, 1.396], [9.083, 5.495, 4.685], [10.46, 1.865, 8.626], [6.905, 9.746, 1.231], [9.595, 8.148, 2.908], [0.662, 5.498, 1.558], [7.162, 5.23, 9.215], [2.591, 0.877, 7.674], [3.734, 3.314, 5.592], [0.477, 7.383, 9.676], [3.505, 0.799, 4.694], [5.537, 6.647, 0.72], [1.808, 8.645, 4.099], [4.68, 4.052, 8.414], [6.873, 7.685, 3.235], [8.813, 8.877, 5.591], [9.213, 0.27, 3.391], [3.431, 3.918, 2.535], [7.661, 10.022, 9.041], [6.473, 5.475, 6.207], [1.143, 0.291, 2.579], [1.9, 5.707, 4.648], [8.421, 0.696, 6.554], [3.031, 6.072, 10.303], [2.607, 8.649, 6.976], [7.898, 2.317, 9.494], [10.037, 4.728, 9.551], [4.212, 7.405, 5.457], [3.027, 6.478, 2.273], [4.093, 9.316, 2.261], [1.123, 3.27, 3.518], [0.714, 0.266, 5.862], [8.267, 7.483, 0.086], [4.114, 1.205, 1.857], [0.461, 7.352, 6.175], [0.453, 3.614, 6.39], [1.495, 8.464, 1.084], [5.822, 1.562, 7.478], [5.043, 7.005, 8.232], [7.136, 1.817, 1.847], [5.64, 9.688, 6.893], [2.546, 3.035, 10.165], [6.745, 2.593, 4.847], [5.201, 0.96, 9.92], [2.148, 5.288, 7.797], [0.013, 9.703, 8.281], [9.063, 2.939, 3.526], [5.508, 3.795, 0.389], [9.141, 6.521, 7.558], [9.823, 9.964, 0.3], [8.378, 3.612, 7.063], [6.631, 10.681, 4.075], [10.299, 2.457, 0.809], [4.403, 9.308, 9.189]], "Zn": [[5.885, 2.758, 9.366], [10.347, 3.832, 4.73], [7.16, 9.878, 5.832], [3.832, 2.914, 0.902], [8.406, 6.948, 1.98], [2.218, 4.43, 6.091], [5.774, 6.772, 4.554], [8.855, 6.329, 9.462], [4.112, 1.56, 6.476], [1.878, 10.573, 4.337], [10.554, 9.648, 2.167], [7.819, 4.442, 3.299], [4.804, 0.056, 3.487], [7.899, 9.39, 3.168], [10.048, 4.41, 0.768], [0.928, 1.947, 10.216], [8.443, 2.046, 0.567], [9.134, 0.422, 8.423], [5.361, 3.996, 4.935], [5.701, 8.272, 1.774], [9.69, 10.637, 5.228], [2.661, 0.04, 1.37], [10.675, 1.907, 2.67], [5.837, 0.68, 1.006], [4.406, 7.462, 9.987], [9.982, 7.337, 4.621], [9.78, 8.351, 7.18], [4.653, 5.386, 2.045], [2.983, 2.526, 3.852], [3.403, 0.286, 9.408], [0.515, 6.207, 7.954], [0.922, 1.958, 7.045]]}}, "structure_relaxed_by_dft": {"cubic_cell_side_angstrom": 10.71, "positions_angstrom": {"Ga": [[6.661, 5.215, 0.239], [3.059, 4.543, 9.164], [1.89, 4.961, 2.915], [8.094, 9.253, 10.642], [8.307, 5.367, 6.326], [2.227, 7.371, 5.448], [7.271, 2.156, 6.507], [2.647, 8.165, 2.566], [5.801, 5.403, 7.915], [1.475, 6.641, 0.378], [9.244, 3.329, 8.634], [0.54, 9.216, 10.108], [7.691, 1.525, 3.544], [4.417, 8.297, 7.109], [5.874, 10.481, 8.556], [1.552, 10.068, 7.257]], "O": [[1.724, 0.048, 10.337], [5.948, 5.068, 3.455], [8.176, 5.036, 1.389], [9.063, 5.492, 4.644], [10.448, 1.858, 8.594], [6.886, 9.72, 1.245], [9.6, 8.117, 2.887], [0.638, 5.484, 1.567], [7.168, 5.192, 9.178], [2.587, 0.896, 7.661], [3.708, 3.302, 5.579], [0.44, 7.356, 9.648], [3.507, 0.777, 4.704], [5.522, 6.654, 0.704], [1.772, 8.615, 4.093], [4.682, 4.027, 8.378], [6.877, 7.656, 3.241], [8.798, 8.858, 5.561], [9.204, 0.27, 3.367], [3.409, 3.885, 2.525], [7.637, 9.982, 9.002], [6.445, 5.477, 6.159], [1.156, 0.29, 2.582], [1.863, 5.692, 4.635], [8.397, 0.694, 6.533], [3.021, 6.051, 10.284], [2.59, 8.63, 6.968], [7.892, 2.292, 9.445], [10.051, 4.714, 9.512], [4.189, 7.376, 5.436], [3.021, 6.447, 2.27], [4.08, 9.285, 2.272], [1.113, 3.242, 3.534], [0.716, 0.287, 5.853], [8.246, 7.454, 0.096], [4.108, 1.198, 1.877], [0.455, 7.327, 6.175], [0.413, 3.642, 6.414], [1.49, 8.446, 1.07], [5.81, 1.547, 7.472], [5.049, 6.994, 8.218], [7.124, 1.83, 1.823], [5.608, 9.672, 6.855], [2.548, 3.015, 10.125], [6.686, 2.571, 4.823], [5.192, 0.978, 9.912], [2.167, 5.308, 7.768], [10.703, 9.692, 8.268], [9.029, 2.928, 3.534], [5.476, 3.824, 0.398], [9.102, 6.517, 7.54], [9.781, 9.962, 0.304], [8.339, 3.616, 7.025], [6.629, 10.641, 4.059], [10.286, 2.437, 0.815], [4.386, 9.303, 9.175]], "Zn": [[5.89, 2.766, 9.357], [10.315, 3.827, 4.726], [7.146, 9.844, 5.827], [3.825, 2.888, 0.896], [8.404, 6.914, 1.987], [2.202, 4.42, 6.076], [5.767, 6.744, 4.547], [8.864, 6.315, 9.45], [4.114, 1.563, 6.465], [1.878, 10.537, 4.34], [10.529, 9.637, 2.161], [7.788, 4.428, 3.281], [4.8, 0.039, 3.498], [7.904, 9.35, 3.172], [10.019, 4.38, 0.768], [0.928, 1.936, 10.187], [8.447, 1.994, 0.541], [9.101, 0.435, 8.411], [5.319, 3.987, 4.892], [5.687, 8.244, 1.792], [9.672, 10.626, 5.212], [2.668, 0.02, 1.375], [10.636, 1.887, 2.68], [5.822, 0.675, 1.014], [4.38, 7.462, 9.962], [9.979, 7.318, 4.602], [9.752, 8.339, 7.166], [4.635, 5.348, 1.998], [2.969, 2.492, 3.842], [3.398, 0.329, 9.401], [0.498, 6.168, 7.931], [0.944, 1.979, 7.021]]}}, "run_times": ["r²SCAN response to a field in our DFT code, 4 runs (95 to 104 atoms): 24 to 41 s each on one H100."]}